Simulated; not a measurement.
{"formula": "(NH4)2SnF6", "space_group": "P-3m1", "property": "lattice thermal conductivity", "of": {"temperature_K": 300}, "method": {"name": "harmonic phonons by finite displacements in r²SCAN+rVV10", "program": "Our DFT code for the forces and phonopy 4.13 for the interpolation, with our own scripts for the force constants and sums", "known_error": "In our tests of r²SCAN, 11 of 136 crystals with a measured structure had an imaginary mode, and in 7 crystals whose lowest mode was at 20i to 73i cm⁻¹, VASP's lay within 9 cm⁻¹ of it."}, "notes": ["The low modes, which move whole molecules or free atoms against one another, weren't tested against measurement.", "Wavevectors q are in the reciprocal axes of the conventional cell.", "The values leave out spin–orbit coupling.", "The remaining notes are on the crystal's structure and ground state.", "In a crystal of molecules, the gap in r²SCAN+rVV10 was typically 35 to 45% narrower than by G₀W₀ in our tests."], "caution": "Some of these results are doubtful; see the notes after them.", "values": {"conductivity_W_per_m_K": null}, "structure": {"cell": {"a": 5.974, "c": 4.67}, "sites": [["N", "2d", "1/3", "2/3", 0.3037], ["H", "2d", "1/3", "2/3", 0.0847], ["H", "6i", 0.2409, 0.7591, 0.3816], ["Sn", "1a", 0, 0, 0], ["F", "6i", 0.1579, 0.8421, 0.7634]], "relaxed_in": "r²SCAN+rVV10", "starting_structure": "a calculated one from the Materials Project"}, "ground_state": {"method": "r²SCAN+rVV10", "program": "our DFT code", "energy_above_hull_meV_per_atom": 0, "magnetic_order": "none"}, "notes_on_the_results": {"notes": ["No conductivity was calculated, since the Boltzmann equation needs every phonon to be real.", "There are imaginary modes at 6 of the 6 wavevectors that were calculated. The lowest calculated mode is 128i cm⁻¹ at q = (0, 0, 1/4). It has 96% of its kinetic energy on H, and moves the atoms mostly perpendicular to c. H moves furthest. So the crystal would distort at 0 K, unless zero-point motion prevents it. Heat can make such a structure stable, which harmonic phonons can't show."]}, "run_times": {"this_property": ["Our DFT code, r²SCAN+rVV10 single point (17 atoms, 128 k-points): 15 s on 4 vCPUs (Intel Xeon).", "Our DFT code, r²SCAN+rVV10 single point, 75 runs: from 5 s (17 atoms, 128 k-points) to 50 s (68 atoms, 32 k-points) on 16 vCPUs, summing to 21 min.", "Our DFT code, r²SCAN DFPT permittivity and Born charges with their ground state (17 atoms, 80 k-points, further k-points of its own for the field's response): 8 s on 16 vCPUs (Intel Xeon).", "phonopy, phonon spectrum and thermal properties from given force constants (17 atoms): 7 s on 4 vCPUs (AMD EPYC).", "phonopy, phonon density of states from given force constants (17 atoms): 4 s on 4 vCPUs (AMD EPYC).", "Together these used 5.8 vCPU-hours."]}}